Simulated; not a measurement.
{"formula": "C5H10ErNO8", "space_group": "P2_1", "property": "refractive index and optical absorption", "method": {"name": "r²SCAN+rVV10 by independent particles, moved to HSE06's gap, without excitons, local fields, phonons or spin–orbit coupling", "program": "our DFT code"}, "notes": ["The 4f electrons of Er are held in the core, so every transition from or to them is missing, and the real crystal can absorb light below these onsets.", "The onsets share the error of HSE06's gap. In our tests on 19 crystals other than halides to which it gave over 6 eV, HSE06 missed the measured gap, mostly an edge of absorption, by 0.65 eV on average, and was usually too narrow.", "Coordinates of k are in the reciprocal axes of the conventional cell.", "The remaining notes are on the crystal's structure and ground state.", "Er is calculated as trivalent, with its 4f electrons held in the core, so their moment and levels are left out. Its PAW file is pslibrary's, regenerated with an added f projector that was set by agreement with VASP.", "The gap in r²SCAN+rVV10 is usually too narrow, but the 4f levels that are left out, above all Pr's and Tb's, can really lie inside a wide gap, and make the real one narrower still."], "values": {"refractive_index_at_long_wavelengths": 1.62, "electronic_permittivity": 2.64, "refractive_index_at_589_nm": 1.64, "refractive_index_at_589_nm_by_polarisation": {"along b": 1.62, "at 47° from c": 1.63, "at 37° from a": 1.67}, "birefringence_at_long_wavelengths": 0.043, "birefringence_at_589_nm": 0.046, "abbe_number": 58, "onset_of_direct_absorption_at_1_per_μm_eV": 6.57, "onset_above_band_gap_eV": 0.13, "onset_of_direct_absorption_at_10_per_μm_eV": 6.96, "direct_absorption_at_589_nm_per_μm": 0, "efficiency_of_an_ideal_solar_cell_0.5_μm_thick_by_direct_absorption_percent": 0.0}, "structure": {"cell": {"a": 6.555, "b": 7.526, "c": 9.041, "beta": 100.54}, "sites": [["N", "2a", 0.158, -0.0062, 0.1934], ["H", "2a", 0.0654, 0.3958, 0.9852], ["H", "2a", 0.0907, 0.625, 0.9425], ["H", "2a", 0.0625, 0.7916, 0.433], ["H", "2a", 0.1638, 0.4581, 0.8221], ["H", "2a", 0.1582, 0.0558, 0.2967], ["H", "2a", 0.1718, 0.4011, 0.2697], ["H", "2a", 0.2112, 0.8646, 0.2153], ["H", "2a", 0.2574, 0.0578, 0.1348], ["H", "2a", 0.4186, 0.5914, 0.6051], ["H", "2a", 0.3963, 0.8201, 0.0324], ["Er", "2a", 0.3392, 0.0402, 0.7062], ["C", "2a", 0.0279, 0.7343, 0.5371], ["C", "2a", 0.056, 0.4932, 0.8955], ["C", "2a", 0.1511, 0.5437, 0.2457], ["C", "2a", 0.433, 0.4478, 0.5848], ["C", "2a", 0.4957, 0.2526, 0.0285], ["O", "2a", 0.0282, 0.1079, 0.7759], ["O", "2a", 0.112, 0.1164, 0.4756], ["O", "2a", 0.1279, 0.7892, 0.6597], ["O", "2a", 0.311, 0.6347, 0.2407], ["O", "2a", 0.3609, 0.3438, 0.6711], ["O", "2a", 0.3887, 0.1279, 0.9618], ["O", "2a", 0.4777, 0.9006, 0.5209], ["O", "2a", 0.4854, 0.3047, 0.1587]], "relaxed_in": "r²SCAN+rVV10", "starting_structure": "a measured one from the Crystallography Open Database"}, "ground_state": {"method": "r²SCAN+rVV10", "program": "our DFT code", "energy_above_hull_meV_per_atom": 120, "magnetic_order_without_4f_moments": "none"}, "notes_on_the_results": {"notes": ["Every transition is moved up by 1.36 eV, which makes the least direct gap 6.44 eV, as in HSE06. That is also its band gap.", "The transition across r²SCAN+rVV10's least direct gap, at the zone-boundary point k = (0.5, 0, 0), is forbidden or nearly so: its Kane energy 2|p|²/m is under 0.01 eV. The first transition at that point whose mean Kane energy is 1 eV or more lies 1.46 eV higher.", "Some polarisation reaches 1 per μm at 6.53 eV, and at 6.70 eV all of them do, a spread of 0.17 eV. The first polarisation lies perpendicular to the bc plane and the last along b, 90° apart.", "Up to 13 eV, the mean ε₂, smoothed, has peaks of 3.0 at 8.0 eV and 3.2 at 11.4 eV."], "on_the_method": {"known_error": "We have no test with 4f electrons held in the core, and in our tests on 54 other crystals with direct gaps over 1.2 eV, it missed the refractive index measured below the gap by 3% on average."}}, "run_times": {"this_property": ["Our DFT code, HSE06 single point with band energies (50 atoms, 12 k-points, bands at 7 k-points): 5.1 min on 16 vCPUs (AMD EPYC).", "Our DFT code, r²SCAN+rVV10 single point with independent-particle optics, 2 runs (50 atoms, 40 k-points): 37 s (1 k-point for the optics, 88 empty bands) and 7.3 min (123 empty bands) on 16 vCPUs (AMD EPYC).", "Together these used 3.5 vCPU-hours."]}}